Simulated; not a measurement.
{"formula": "K2AsTe2", "space_group": "Pnma", "property": "electric field gradients and quadrupole couplings", "method": {"name": "r²SCAN+rVV10", "program": "dft", "known_error": "In our tests on 74 crystals, 83 quadrupole couplings of various elements lay typically 10% from the measured ones, and within 25% four times in five, though small ones can be far off."}, "notes": ["The gradients are for atoms at rest. Vzz is the tensor's principal value of largest size. A coupling is the size of eQVzz/h, for the isotope's tabulated quadrupole moment Q (Stone, IAEA, INDC(NDS)-0833, 2021). A site's number counts its element's sites in the structure's order.", "Spin–orbit coupling is left out, which can move the gradients at and beside Te. In our tests it moved some heavy elements' by next to nothing, and Bi's in Bi₂Se₃ by over half.", "The remaining notes are on the crystal's structure and ground state.", "The gap in r²SCAN+rVV10 is typically 20 to 30% too narrow, by our tests."], "values": {"sites": {"K1": {"Vzz_1e21_V_per_m2": 0.74, "asymmetry": 0.32, "isotope": "39K", "quadrupole_coupling_size_MHz": 1.07, "highest_NQR_line_MHz": 0.545}, "K2": {"Vzz_1e21_V_per_m2": -0.69, "asymmetry": 0.76, "isotope": "39K", "quadrupole_coupling_size_MHz": 1.01, "highest_NQR_line_MHz": 0.551}, "K3": {"Vzz_1e21_V_per_m2": 1.78, "asymmetry": 0.08, "isotope": "39K", "quadrupole_coupling_size_MHz": 2.6, "highest_NQR_line_MHz": 1.3}, "K4": {"Vzz_1e21_V_per_m2": 1.35, "asymmetry": 0.08, "isotope": "39K", "quadrupole_coupling_size_MHz": 1.97, "highest_NQR_line_MHz": 0.986}, "As1": {"Vzz_1e21_V_per_m2": -14.4, "asymmetry": 0.4, "Vzz_axis": "at 46° to its shortest bond (to As)", "isotope": "75As", "quadrupole_coupling_size_MHz": 108, "highest_NQR_line_MHz": 55.6}, "As2": {"Vzz_1e21_V_per_m2": -17.2, "asymmetry": 0.25, "Vzz_axis": "at 52° to its shortest bond (to As)", "isotope": "75As", "quadrupole_coupling_size_MHz": 129, "highest_NQR_line_MHz": 65.2}, "Te1": {"Vzz_1e21_V_per_m2": 67.3, "asymmetry": 0.08}, "Te2": {"Vzz_1e21_V_per_m2": 67.5, "asymmetry": 0.16}}}, "structure": {"cell": {"a": 19.789, "b": 8.268, "c": 9.015}, "sites": [["K", "4c", 0.0431, 0.25, 0.0812], ["K", "4c", 0.1889, 0.25, 0.5008], ["K", "4c", 0.2153, 0.25, 0.8981], ["K", "4c", 0.4426, 0.25, 0.9249], ["As", "4c", 0.3483, 0.25, 0.312], ["As", "4c", 0.387, 0.25, 0.575], ["Te", "8d", 0.0807, 0.0043, 0.7399], ["Te", "8d", 0.1797, 0.5071, 0.1855]], "relaxed_in": "r²SCAN+rVV10", "starting_structure": "a measured one from the Crystallography Open Database"}, "ground_state": {"method": "r²SCAN+rVV10", "program": "dft", "energy_above_hull_meV_per_atom": 0, "magnetic_order": "none"}, "notes_on_the_results": {"notes": ["By Löwdin's projections, As1's p orbital along the axis of Vzz holds 1.24 electrons, and the two across it 0.97 each on average; As2's p orbital along the axis of Vzz holds 1.31 electrons, and the two across it 0.98 each on average. These counts move charge from anions to cations, so they compare only between sites with like neighbours, and to about 0.03 electron. In our tests such counts followed large changes of a gradient, but not always those of about 10%."]}, "run_times": {"this_property": ["r²SCAN+rVV10 single point with electric field gradients (40 atoms, 24 k-points): 69 s on 16 vCPUs (Intel Xeon).", "r²SCAN+rVV10 single point (40 atoms, 24 k-points): 42 s on 16 vCPUs (AMD EPYC).", "Together these used 30 vCPU-minutes."]}}